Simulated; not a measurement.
{"formula": "Cs2SrBr3Cl", "space_group": "Immm", "property": "refractive index and optical absorption", "method": {"name": "r²SCAN+rVV10 by independent particles, moved to HSE06's gap, without excitons, local fields, phonons or spin–orbit coupling", "program": "dft", "known_error": "In our tests on 54 crystals with direct gaps over 1.2 eV, it missed the refractive index measured below the gap by 3% on average, while Abbe numbers were about a quarter too high, and absorption near the edge was often only half the measured."}, "notes": ["The onsets rest on HSE06's gap, which is too narrow in such halides, and leave out excitons, which lower a real edge and so take back part of that error. In our tests on five, that gap lay from 1.5 eV under the measured edge of absorption to 0.3 above it.", "The remaining notes are on the crystal's structure and ground state.", "The gap of a halide in r²SCAN+rVV10 is typically 25 to 35% too narrow, by our tests."], "caution": "Some of these results are doubtful; see the notes after them.", "structure": {"cell": {"a": 5.584, "b": 5.844, "c": 18.123}, "sites": [["Cs", "4i", 0, 0, 0.3601], ["Sr", "2a", 0, 0, 0], ["Br", "2d", 0.5, 0, 0.5], ["Br", "4i", 0, 0, 0.1658], ["Cl", "2b", 0, 0.5, 0.5]], "relaxed_in": "r²SCAN+rVV10", "starting_structure": "a calculated one from the Alexandria database"}, "values": {"refractive_index_at_long_wavelengths": 1.64, "electronic_permittivity": 2.67, "refractive_index_at_589_nm": 1.66, "refractive_index_at_589_nm_by_polarisation": {"along a": 1.65, "along b": 1.66, "along c": 1.67}, "birefringence_at_long_wavelengths": 0.018, "birefringence_at_589_nm": 0.019, "abbe_number": 38, "onset_of_direct_absorption_at_1_per_μm_eV": 5.66, "onset_above_band_gap_eV": 0.09, "onset_of_direct_absorption_at_10_per_μm_eV": 6.47, "direct_absorption_at_589_nm_per_μm": 0, "efficiency_of_an_ideal_solar_cell_0.5_μm_thick_by_direct_absorption_percent": 0.0}, "ground_state": {"method": "r²SCAN+rVV10", "program": "dft", "energy_above_hull_meV_per_atom": 45, "magnetic_order": "none"}, "notes_on_the_results": {"notes": ["Every transition is moved up by 0.62 eV, which makes the least direct gap 5.64 eV, as in HSE06. The band gap in HSE06 is 5.58 eV, and without phonons nothing is absorbed between the two.", "The transition across r²SCAN+rVV10's least direct gap, at Γ, is allowed: its Kane energy 2|p|²/m is 5.26 eV, as a mean over polarisations (4.7 along a, 5.7 along b and 5.4 along c). That is summed over the 3 transitions within about 0.03 eV of the lowest.", "The polarisations' onsets lie close together: their spread, from where one reaches 1 per μm to where all do, is 0.02 eV.", "Up to 13 eV, the mean ε₂, smoothed by 0.1 eV, has peaks of 3.3 at 7.2 eV, 3.8 at 8.2 eV, 3.4 at 9.7 eV and 2.3 at 10.6 eV.", "Spin–orbit coupling, which is left out, narrows the band gap by 0.09 eV, and may move the onsets by as much."]}, "run_times": {"this_property": ["HSE06 single point with band energies (7 atoms, 25 k-points, bands at 5 k-points): 10 s on 16 vCPUs (Intel Xeon).", "r²SCAN+rVV10 single point with independent-particle optics (7 atoms, 64 k-points, 83 bands, k·p interpolation between the k-points): 49 s on 4 vCPUs (Intel Xeon).", "r²SCAN+rVV10 single point with independent-particle optics (7 atoms, 64 k-points, 1 k-point for the optics, 31 empty bands): 32 s on 4 vCPUs (Intel Xeon).", "Together these used 8.1 vCPU-minutes."]}}